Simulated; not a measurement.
{"formula": "LuPtSb", "space_group": "F-43m", "property": "elastic stiffness", "method": {"name": "r²SCAN, from the stresses under strains of about 1% with the atoms relaxed, at 0 K", "program": "dft", "known_error": "In our tests of r²SCAN on semiconductors and insulators without moments, the bulk modulus was typically 6% from the measured one (167 crystals), and the shear modulus 4%, mostly too high (57)."}, "notes": ["The constants are the independent ones, in Voigt's notation.", "The first three moduli are a polycrystal's, as Hill's means of Reuss's and Voigt's bounds, and they give the sound speeds and the Debye temperature. The hydrostatic bulk modulus is a single crystal's, in the limit of zero pressure. The minimum conductivity is Cahill's estimate of what vibrations alone would carry in the same solid fully disordered, at high temperature, and isn't the crystal's.", "An elastically stable crystal can still have unstable vibrations.", "The values leave out spin–orbit coupling.", "The remaining notes are on the crystal's structure and ground state.", "With spin–orbit coupling a gap in r²SCAN is usually too narrow, so it needn't be nearer the real one than the gap without."], "caution": "The crystal's structure or ground state is in some doubt; see the notes after the results.", "values": {"bulk_modulus_GPa": 115, "shear_modulus_GPa": 56.4, "young_modulus_GPa": 145, "poisson_ratio": 0.29, "elastically_stable": true, "elastic_constants_GPa": {"C11": 181, "C12": 81.2, "C44": 61.1}, "density_g_per_cm3": 11.9, "hydrostatic_bulk_modulus_GPa": 115, "bulk_modulus_bounds_GPa": [115, 115], "shear_modulus_bounds_GPa": [56.1, 56.7], "universal_anisotropy_index": 0.05, "bulk_over_shear_modulus": 2.03, "young_moduli_along_x_y_z_GPa": [131, 131, 131], "linear_compressibilities_along_x_y_z_per_TPa": [2.91, 2.91, 2.91], "longitudinal_sound_speed_km_per_s": 3.99, "transverse_sound_speed_km_per_s": 2.17, "mean_sound_speed_km_per_s": 2.42, "debye_temperature_K": 255, "minimum_lattice_thermal_conductivity_W_per_m_K": 0.58}, "structure": {"cell": {"a": 6.494}, "sites": [["Lu", "4a", 0, 0, 0], ["Pt", "4c", 0.25, 0.25, 0.25], ["Sb", "4b", 0.5, 0.5, 0.5]], "relaxed_in": "r²SCAN", "starting_structure": "a calculated one from the Materials Project"}, "ground_state": {"method": "r²SCAN", "program": "dft", "energy_above_hull_meV_per_atom": 0, "magnetic_order": "none"}, "notes_on_the_results": {"notes": ["The remaining notes are on the crystal's structure and ground state.", "Without spin–orbit coupling, a narrow gap in r²SCAN of a compound of Sb, Te, Hg or Tl can be too wide as well as too narrow."]}, "run_times": {"this_property": ["r²SCAN relaxation in a fixed cell for the elastic constants, 2 runs (3 atoms, 16×16×16 k-mesh): 60 s (3 steps) and 84 s (5 steps) on 16 vCPUs (AMD EPYC)."]}}